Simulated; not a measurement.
{"formula": "K2CrAs2", "space_group": "Ibam", "property": "magnetocrystalline anisotropy and orbital moments", "method": {"name": "r²SCAN with spin–orbit coupling, in the projected form, by second variation, summed by tetrahedra", "program": "dft", "known_error": "On 20 ferromagnetic metals in our tests, given their measured structures and orders, it had the measured easy direction for 16 and the anisotropy constant within a factor of two for 10, but another order can reverse its sign. r²SCAN has no unique form for spins that can tilt. On 60 random magnets with small cells, in the DFT code but with smearing, older PAW data and coarser k-meshes, the spin–orbit part in its multicollinear form, which we trust less, differed from the projected form's by a median of 21%, and had the other sign for 6. In the projected form, second variation came within 10% of self-consistent runs for 56 of the 58 of those that had both."}, "notes": ["The anisotropy is for 0 K, and includes the dipolar energy. We haven't tested the orbital moments against measurements.", "The remaining notes are on the crystal's structure and ground state.", "r²SCAN puts the magnetic metals Cr, Fe and Co too low in energy beside many of their compounds, so one that has been made can seem unstable, most of all where that element is among its competing phases.", "r²SCAN+rVV10 can give a metal moments that are too large, or that the real one lacks, and can choose the wrong order."], "caution": "The crystal's structure or ground state is in some doubt; see the notes after the results.", "values": {"anisotropy_constant_MJ_per_m3": 0.029, "anisotropy_energy_meV_per_magnetic_atom": 0.027, "easy_axis": "a", "hard_axis": "c", "direction_is_clear_of_the_k_point_error": true, "spin_magnetisation_T": 0.16, "orbital_moments_μB": {"spins along a": {"Cr": -0.008, "As": 0.016}, "spins along b": {"Cr": -0.007, "As": 0.015}}}, "structure": {"cell": {"a": 7.043, "b": 13.219, "c": 6.327}, "sites": [["K", "8j", 0.1579, 0.3498, 0], ["Cr", "4a", 0, 0, 0.25], ["As", "8j", 0.1806, 0.0975, 0]], "relaxed_in": "r²SCAN+rVV10", "starting_structure": "a calculated one from the Open Quantum Materials Database"}, "ground_state": {"method": "r²SCAN+rVV10", "program": "dft", "energy_above_hull_meV_per_atom": 43, "magnetic_order": "ferromagnetic", "kind_of_order_is_decided_in_this_method": false}, "notes_on_the_results": {"notes": ["Spin–orbit coupling is added to the collinear state by second variation. In r²SCAN the spin moments within atomic spheres are Cr 2.64, As −0.23 μB.", "The easiest direction is a. Spins along b cost 0.0269 meV per magnetic atom more, and along c, the hardest, 0.0578. The barrier between the first two is K = 0.0292 MJ/m³, to within about 0.0077 from the k-points and how they are summed.", "In meV per magnetic atom, the energy along b less that along a is made of +0.0205 from spin–orbit coupling in second variation with smearing, +0.0052 from removing the smearing and +0.0011 from the dipolar fields between the atoms (without a sample's shape). Half the change in each element's spin–orbit energy is K +0.0020, Cr +0.0032, As +0.0146. That splits what two elements cause together equally between them, and would add up to the first part if second order were exact.", "Orbital moments are means over a site's atoms, projected on orthogonalised (Löwdin) atomic orbitals, in second variation, and positive where parallel to the atom's spin.", "The anisotropy field 2|K|/M would be 0.46 T and the hardness 1.21, but no field, magnetic hardness or energy product is given as a value where μ₀M is under 0.2 T.", "The dipolar part is summed over the spin density of the run without spin–orbit coupling. It leaves out each atom's field on itself, taking an atom to be all the points that lie nearest to it. With touching spheres as the atoms, it would be +0.0013 meV per magnetic atom, in place of +0.0011.", "In its projected form, r²SCAN sees the spin density only along the direction that is being tested, so a tilt of the spins away from that direction has no exchange field.", "The finest k-mesh has 1,024 points. The directions' energies are summed on it by tetrahedra, which have no smearing but converge more slowly with the k-mesh. The density, the spin and orbital moments and the elements' shares have a Gaussian smearing of 0.1 eV. The PAW data and the cutoff, of 528 eV, are the defaults of the DFT code.", "The remaining notes are on the crystal's structure and ground state.", "The magnetic order is undecided, since the lowest states are too close to rank with confidence."]}, "run_times": {"this_property": ["r²SCAN single point (10 atoms, 128 k-points, spin-polarised): 32 s on 4 vCPUs (Intel Xeon).", "NumPy and SciPy, dipolar sum over the spin density: 10 s on 4 vCPUs (Intel Xeon).", "r²SCAN single point with force-theorem magnetic anisotropy, continued from the converged state, 2 runs (10 atoms, 128 k-points, spin-polarised): 88 s and 4.4 min (1,024-point k-mesh for the non-self-consistent bands) on 4 vCPUs (Intel Xeon).", "Together these used 26 vCPU-minutes."]}}